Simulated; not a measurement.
{"formula": "NaRaIrH6", "space_group": "F-43m", "property": "refractive index and optical absorption", "method": {"name": "r²SCAN by independent particles, moved to HSE06's gap, without excitons, local fields, phonons or spin–orbit coupling", "program": "dft", "known_error": "In our tests on 54 crystals with direct gaps over 1.2 eV, it missed the refractive index measured below the gap by 3% on average, while Abbe numbers were about a quarter too high, and absorption near the edge was often only half the measured."}, "notes": ["If p, d or f levels of Ir form a band edge, spin–orbit coupling mixes them, which can brighten a weak or forbidden transition, though not one that parity forbids.", "If this gap lies between the filled and the empty d levels of Ir, excitations within that shell can absorb light far below it.", "The onsets share the error of HSE06's gap. In our tests on nine compounds of Pd, Pt or Ir without moments, none an oxide, fluoride or chloride, HSE06 missed the measured gap by 0.3 eV on average, either way.", "The remaining notes are on the crystal's structure and ground state.", "Nearly all the compounds of Ra from which the hull is built are copies of like elements' compounds, so a missing competing phase is likelier than usual.", "The gap in r²SCAN is typically 20 to 30% too narrow, by our tests.", "With spin–orbit coupling a gap in r²SCAN is usually too narrow, so it needn't be nearer the real one than the gap without."], "caution": "Some of these results are doubtful; see the notes after them.", "values": {"refractive_index_at_long_wavelengths": 1.89, "electronic_permittivity": 3.56, "refractive_index_at_589_nm": 1.93, "abbe_number": 30, "onset_of_direct_absorption_at_1_per_μm_eV": 4.86, "onset_above_band_gap_eV": 0.34, "onset_of_direct_absorption_at_10_per_μm_eV": 5.4, "direct_absorption_at_589_nm_per_μm": 0, "efficiency_of_an_ideal_solar_cell_0.5_μm_thick_by_direct_absorption_percent": 0.0}, "structure": {"cell": {"a": 7.977}, "sites": [["Na", "4a", 0, 0, 0], ["Ra", "4b", 0.5, 0.5, 0.5], ["Ir", "4c", 0.25, 0.25, 0.25], ["H", "24g", 0.0401, 0.25, 0.25]], "relaxed_in": "r²SCAN", "starting_structure": "a calculated one, made by putting other elements into a structure from the Materials Project or the Crystallography Open Database, with its cell estimated from like compounds, by learned potentials and a fit to DFT's volumes"}, "ground_state": {"method": "r²SCAN", "program": "dft", "energy_above_hull_meV_per_atom": 0, "magnetic_order": "none"}, "notes_on_the_results": {"notes": ["Every transition is moved up by 0.95 eV, which makes the least direct gap 4.56 eV, as in HSE06. The band gap in HSE06 is 4.52 eV, and without phonons nothing is absorbed between the two.", "The transition across r²SCAN's least direct gap, at X, is forbidden or nearly so: its Kane energy 2|p|²/m is under 0.01 eV. The first transition at that point whose mean Kane energy is 1 eV or more lies 0.71 eV higher.", "Direct absorption that is under 1 per μm, but can still matter in a thick piece, begins at the least direct gap of 4.56 eV.", "Up to 12 eV, the mean ε₂, smoothed by 0.1 eV, has peaks of 5.5 at 6.6 eV, 6.0 at 7.2 eV and 8.3 at 7.9 eV.", "Spin–orbit coupling, which is left out, narrows the least direct gap by 0.31 eV, and may move the onsets by as much."]}, "run_times": {"this_property": ["HSE06 single point (9 atoms, 4×4×4 k-mesh): 7 s on 16 vCPUs (AMD EPYC).", "r²SCAN single point with independent-particle optics, 2 runs (9 atoms, 5×5×5 k-mesh): 8 s (1 k-point for the optics, 27 empty bands) and 19 s (38 empty bands, k·p interpolation between the k-points) on 4 vCPUs (AMD EPYC).", "Together these used 3.7 vCPU-minutes."]}}